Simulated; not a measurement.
{"formula": "TiPd6Tl", "space_group": "P4/mmm", "property": "electric field gradients and quadrupole couplings", "method": {"name": "r²SCAN", "program": "our DFT code", "known_error": "In our tests on 74 crystals, 83 quadrupole couplings of various elements lay typically 10% from the measured ones, and within 25% four times in five, though small ones can be far off."}, "notes": ["The gradients are for atoms at rest. Vzz is the tensor's principal value of largest size. A coupling is the size of eQVzz/h, for the isotope's tabulated quadrupole moment Q (Stone, IAEA, INDC(NDS)-0833, 2021). A site's number counts its element's sites in the structure's order.", "Spin–orbit coupling is left out, which can move the gradients at and beside Tl. In our tests it moved some heavy elements' by next to nothing, and Bi's in Bi₂Se₃ by over half.", "We haven't compared a gradient at Tl with measurement, so the known error doesn't cover it."], "caution": "Some of these results are doubtful; see the notes after them.", "values": {"sites": {"Ti": {"Vzz_1e21_V_per_m2": -0.09, "asymmetry": 0.0, "Vzz_axis": "along c", "isotope": "49Ti", "quadrupole_coupling_size_MHz": 0.537, "highest_NQR_line_MHz": 0.115}, "Pd1": {"Vzz_1e21_V_per_m2": -9.03, "asymmetry": 0.0, "isotope": "105Pd", "quadrupole_coupling_size_MHz": 144, "highest_NQR_line_MHz": 43.3}, "Pd2": {"Vzz_1e21_V_per_m2": -5.18, "asymmetry": 0.0, "isotope": "105Pd", "quadrupole_coupling_size_MHz": 82.6, "highest_NQR_line_MHz": 24.8}, "Pd3": {"Vzz_1e21_V_per_m2": -8.44, "asymmetry": 0.11, "isotope": "105Pd", "quadrupole_coupling_size_MHz": 135, "highest_NQR_line_MHz": 40.3}, "Tl": {"Vzz_1e21_V_per_m2": 6.22, "asymmetry": 0.0}}}, "structure": {"cell": {"a": 3.968, "c": 7.962}, "sites": [["Ti", "1a", 0, 0, 0], ["Pd", "1c", 0.5, 0.5, 0], ["Pd", "1d", 0.5, 0.5, 0.5], ["Pd", "4i", 0, 0.5, 0.2343], ["Tl", "1b", 0, 0, 0.5]], "relaxed_in": "r²SCAN", "starting_structure": "a calculated one from the Alexandria database"}, "ground_state": {"method": "r²SCAN", "program": "our DFT code", "energy_above_hull_meV_per_atom": 0, "magnetic_order": "none"}, "notes_on_the_results": {"notes": ["At Ti, a coarser mesh of k-points changes the gradient by 16%.", "The gradient at Pd1, Pd2 and Pd3 is what is left of large parts that cancel. In our repeats of gradients over 0.3 × 10²¹ V/m² that passed our other checks, our DFT code's and VASP's sizes differed by over a quarter at 3 of 36 sites of Pd and 12 of 55 of Pt.", "At Pd1, Pd2, Pd3 and Tl, a coarser mesh of k-points may change the gradient by up to a quarter, or by 0.04 × 10²¹ V/m² where it is small."]}, "run_times": {"this_property": ["Our DFT code, r²SCAN single point with electric field gradients (8 atoms, 3,150 k-points): 25 s on 16 vCPUs (Intel Xeon).", "Our DFT code, r²SCAN single point with electric field gradients (8 atoms, 1,440 k-points): 39 s on 4 vCPUs (Intel Xeon).", "Together these used 9.3 vCPU-minutes."]}}